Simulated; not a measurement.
{"formula": "CsSeCN", "space_group": "Pnma", "property": "doping limits", "method": {"name": "r²SCAN+rVV10 supercells of the charged native defects, at one k-point, corrected for their size, and set against HSE06's band edges", "program": "VASP 6.6.1, with our DFT code for the band edges and the permittivity, and pydefect 0.10.1 for the correction", "known_error": "Where two crystals' limits differed by 0.75 eV or more, the one with the lower value had reached the higher measured carrier density in 26 of 26 p-type pairs, mostly against three oxides, and 36 of 47 n-type ones, and in wide gaps the limits can be too hopeful by 0.7 eV or more."}, "notes": ["A limit is the Fermi level at which the first of these native defects costs nothing, and says nothing of whether a dopant dissolves or is shallow.", "The remaining notes are on the crystal's structure and ground state.", "The gap in r²SCAN+rVV10 is typically 20 to 30% too narrow, by our tests."], "caution": "Some of these results are doubtful; see the notes after them.", "values": {"host_band_gap_eV": 4.93, "p_type_limit_above_valence_band_eV": 1.69, "n_type_limit_below_conduction_band_eV": null, "growth_for_these_limits": "the one that needs the least gas"}, "structure": {"cell": {"a": 8.086, "b": 6.3, "c": 8.483}, "sites": [["Cs", "4c", 0.1803, 0.25, 0.1147], ["C", "4c", 0.1828, 0.25, 0.5564], ["N", "4c", 0.2968, 0.25, 0.4703], ["Se", "4c", 0.0156, 0.25, 0.6939]], "relaxed_in": "r²SCAN+rVV10", "starting_structure": "a calculated one from the Open Quantum Materials Database"}, "ground_state": {"method": "r²SCAN+rVV10", "program": "our DFT code", "energy_above_hull_meV_per_atom": 125, "magnetic_order": "none"}, "notes_on_the_results": {"notes": ["The limits are from vacancies of Cs, C, N and Se; the vacancy of a whole SeCN group; interstitial Cs, C, N and Se; the antisites Cs on C, Cs on N, Cs on Se, C on Cs, C on N, C on Se, N on Cs, N on C, N on Se, Se on Cs, Se on C and Se on N. Net charges are in brackets, with any spin. The elements' usual charges are no guide here, so each is taken with its electrons paired at growing charges of both signs, up to one that is too great for it, and beyond 4 only as far as its ions' full charges lead. One that involves only Cs keeps its usual charge, though. Unpaired electrons are tried where one of those states has a level for them. A listed state needn't be the defect's stable one anywhere in the gap, and at a high charge may include carriers that the host traps beside it. A defect that rebuilds its bonds in a way that wasn't calculated may cost less, which would make a limit too hopeful. No group was calculated as an interstitial. The supercell has 48 atoms, and its images lie 10.3 Å apart. There, at one mean-value k-point, away from Γ, VASP relaxed 223 defect structures with PBEsol, and then, with r²SCAN+rVV10, each defect's best at each charge that it held. A relaxation stops, often at its first step in the second functional, once it is predicted to gain under 4 meV more in the first or 8 meV in the second, and that gain is counted. One that runs out of steps may have up to 50 meV left. The size correction (after Kumagai and Oba) uses a static permittivity of 4.5 to 5.8 by axis.", "Aligned by the mean electrostatic potential, HSE06's valence-band top lies 0.34 eV below r²SCAN+rVV10's, and its conduction-band bottom 0.37 eV above r²SCAN+rVV10's, whose gap is 4.22 eV with the supercell's settings. The chemical potentials are bounded by the crystal's competing phases, calculated in our DFT code with r²SCAN+rVV10 at 0 K, and by N₂ at 1000 K and 1 bar, with free energies from CODATA and the NIST-JANAF tables. Any lower form of its own formula is ignored. These energies put the crystal 113 meV per atom above its competing phases of other formulas, so it is taken as level with them, which narrows the chemical potentials' range or fixes them. No growth is in equilibrium with so unstable a crystal. Its own atoms' chemical potentials are on average 0.11 eV higher than those that are used, and one element's may be many times that, which could shift a limit either way.", "p-type limit: 1.69 eV, counted from the valence-band top into the gap. With the Fermi level there, the SeCN vacancy (+) costs nothing. This is with chemical potentials, counted from the elements at 0 K, of −2.01 eV for Cs, 0.00 eV for C, 0.00 eV for N and −0.35 eV for Se, in equilibrium with elemental C, solid Cs₂Se₂ (structure by analogy) and solid Cs₂Se₃ from the Materials Project. By these energies the crystal can't form from N₂ at 1000 K and 1 bar (−1.03 eV for N), so the growth that needs the least of that gas is taken, whether or not it is the best. For p-type doping it is usually the worst. The limit depends on how stable solid Cs₂Se₂ really is, for which only a predicted structure was used.", "In that growth, with the Fermi level at the valence-band top, the formation energies, in the order in which the donors would pin it, are −1.69 eV for the SeCN vacancy (+), −0.40 eV for Cs on Se (+), −0.19 eV for N on C (+), 1.39 eV for the C vacancy (2+), 1.55 eV for Se on C (2+), 0.78 eV for N on Se (+), 1.65 eV for Cs on N (2+), 1.85 eV for interstitial Se (2+), 0.93 eV for Se on N (+), 2.17 eV for interstitial C (2+), 1.19 eV for the C vacancy (+, spin 1/2), 2.62 eV for interstitial N (2+, spin 1/2), 2.88 eV for C on N (2+, spin 1/2), 1.57 eV for Se on C (+, spin 1/2), 2.00 eV for interstitial C (+, spin 1/2), 2.03 eV for the N vacancy (+), 2.06 eV for interstitial Se (+, spin 1/2), 4.71 eV for C on Cs (2+, spin 1/2), 2.60 eV for C on N (+), 5.30 eV for N on Cs (2+), 2.68 eV for interstitial N (+), 2.77 eV for Cs on N (+, spin 1/2), 3.24 eV for Se on Cs (+), 4.88 eV for C on Cs (+) and 4.91 eV for N on Cs (+, spin 1/2). Where a defect costs more at a greater charge, by these energies it never takes that charge with the Fermi level in the gap. For interstitial Cs (+), interstitial C (4+), a lower form of interstitial Se (2+), interstitial Se (4+), interstitial Se (6+), Cs on C (+), Cs on C (3+), Cs on N (4+), C on Cs (3+), C on N (3+), C on Se (2+), a lower form of N on Cs (2+), a lower form of Se on Cs (+), a lower form of Se on C (2+) and Se on C (4+) there is only a rough estimate from PBEsol, by which each would pin the Fermi level later. Around the SeCN vacancy (+), its 3 nearest Cs (at first 3.40 to 3.91 Å away) move about 0.15 Å outwards, and its nearest Se (at first 3.44 Å away) moves about 0.2 Å inwards, counted from where the group's middle was.", "n-type limit: not settled, since the whole cell rearranged around N on Se (3−), which might pin first. The structures that did settle put it at 1.57 eV or more, counted from the conduction-band bottom into the gap. With the Fermi level at that value, N on C (−) and N on Se (−) cost nothing. This is with chemical potentials, counted from the elements at 0 K, of −1.96 eV for Cs, 0.00 eV for C, 0.00 eV for N and −0.40 eV for Se, in equilibrium with elemental C and solid Cs₂Se₂ (structure by analogy). By these energies the crystal can't form from N₂ at 1000 K and 1 bar (−1.03 eV for N), so the growth that needs the least of that gas is taken, whether or not it is the best. For p-type doping it is usually the worst.", "In that growth, with the Fermi level at the conduction-band bottom, the formation energies, in the order in which the acceptors would pin it, are −1.57 eV for N on C (−), −1.57 eV for N on Se (−), −1.44 eV for the Cs vacancy (−), −1.26 eV for interstitial N (−), −1.68 eV for interstitial N (2−, spin 1/2), −1.68 eV for N on C (2−, spin 1/2), −1.23 eV for interstitial Se (2−), −1.04 eV for the C vacancy (2−), −0.62 eV for Se on C (2−), −0.57 eV for N on Cs (2−), −0.06 eV for Se on C (−, spin 1/2), −0.03 eV for the C vacancy (−, spin 1/2), 0.44 eV for Se on N (2−, spin 1/2), 0.72 eV for C on Cs (3−), 0.32 eV for interstitial Se (−, spin 1/2), 0.70 eV for C on Cs (2−, spin 1/2), 1.13 eV for C on Se (3−, spin 1/2), 0.38 eV for Se on Cs (−), 1.51 eV for Se on N (3−), 0.51 eV for interstitial C (−, spin 1/2), 1.05 eV for C on Se (2−), 0.70 eV for C on N (−), 0.76 eV for Se on N (−), 1.54 eV for N on Cs (−, spin 1/2), 1.63 eV for the SeCN vacancy (−), 1.69 eV for C on Se (−, spin 1/2), 1.90 eV for the N vacancy (−, spin 1) and 2.73 eV for C on Cs (−). Where a defect costs more at a greater charge, by these energies it never takes that charge with the Fermi level in the gap. For the C vacancy (4−), the N vacancy (3−), the N vacancy (2−), the Se vacancy (2−), the Se vacancy (4−), the Se vacancy (6−), the SeCN vacancy (3−), the SeCN vacancy (5−), the SeCN vacancy (7−), interstitial C (2−), interstitial C (4−), interstitial N (3−), interstitial Se (4−), Cs on C (−), Cs on C (3−), Cs on N (2−), Cs on N (4−), Cs on Se (−), Cs on Se (3−), Cs on Se (5−), a lower form of C on Cs (3−), C on N (3−), C on Se (4−), N on Cs (4−), N on C (3−), N on C (5−), N on C (7−), N on Se (5−), N on Se (7−), Se on Cs (3−), Se on Cs (2−), Se on C (4−) and a lower form of Se on N (3−) there is only a rough estimate from PBEsol, by which each would pin the Fermi level later. N on C (−) has 1 N at 1.13 Å, where C had 1 N at 1.18 Å, and lies 1.2 Å off the site.", "HSE06 often falls short in a gap this wide. DD-RSH-CAM, a hybrid whose exact exchange follows the crystal's screening in r²SCAN, puts the band edges 6.6 eV apart, by our DFT code and without spin–orbit coupling. With its edges in place of HSE06's, the same defects would give a p-type limit of 2.60 eV. In our tests on four oxides and nitrides, published n-type limits lay within about 0.2 eV of DD-RSH-CAM's, and three p-type ones between the two hybrids'.", "The C vacancy (4+), the C vacancy (3+), the N vacancy (3+), the N vacancy (2+), the Se vacancy (2+), the Se vacancy (+), the SeCN vacancy (3+), the SeCN vacancy (2+), interstitial N (3+), Cs on Se (3+), Cs on Se (2+), C on N (5+), C on Se (4+), N on Cs (4+), N on C (3+), N on C (2+), N on Se (3+), N on Se (2+), Se on Cs (3+), Se on Cs (2+), Se on N (3+) and Se on N (2+) are left out, since each doesn't hold that charge here, and takes electrons from the valence band or from distant atoms. N on Cs (3−) is left out, since it doesn't hold that charge here, and gives electrons to the conduction band or to distant atoms. Whether a defect holds a charge was tested only in PBEsol or r²SCAN, so a state that is left out might be held with the Fermi level between r²SCAN's band edge and HSE06's."]}, "run_times": {"this_property": ["Our DFT code, r²SCAN single point, 2 runs (16 atoms): 10 s (24 k-points) and 20 s (96 k-points) on 4 vCPUs (AMD EPYC).", "Our DFT code, r²SCAN single point with band energies (16 atoms, 24 k-points, bands at 58 k-points): 13 s on 16 vCPUs (AMD EPYC).", "Our DFT code, r²SCAN single point with band energies, 3 runs (16 atoms, 24 k-points): from 13 s (bands at 17 k-points) to 22 s (bands at 28 k-points) on 4 vCPUs (AMD EPYC), summing to 49 s.", "Our DFT code, HSE06 single point with band energies (16 atoms, 3×3×3 k-mesh, bands at 2 k-points): 1.8 min on 16 vCPUs (AMD EPYC).", "Our DFT code, r²SCAN single point with band energies (16 atoms, 54 k-points, bands at 4 k-points): 22 s on 4 vCPUs (AMD EPYC).", "Our DFT code, r²SCAN DFPT Γ-point phonons, permittivity and Born charges with their ground state (16 atoms, 24 k-points, further k-points of its own for the field's response): 46 s on 16 vCPUs (AMD EPYC).", "pydefect, finite-size charge corrections, 278 runs: 2 to 4 s each on 4 vCPUs, summing to 11 min.", "Our DFT code, r²SCAN DFPT permittivity and Born charges with their ground state (16 atoms, 24 k-points, further k-points of its own for the field's response): 14 s on 16 vCPUs (AMD EPYC).", "Our DFT code, RPA@r²SCAN dielectric matrix at one q-point with its ground state (16 atoms, 2 k-points, 1,803 empty bands, 150 eV screening cutoff): 48 s on 16 vCPUs (AMD EPYC).", "Our DFT code, DD-RSH-CAM single point (16 atoms, 3×3×3 k-mesh): 1.8 min on 16 vCPUs (Intel Xeon).", "Our DFT code, DD-RSH-CAM's screened stand-in single point with band energies (16 atoms, 3×3×3 k-mesh, bands at 2 k-points): 2.4 min on 16 vCPUs (Intel Xeon).", "Its runs, timed or not, include those on the perfect crystal, and any on an element, but not those behind its hull of competing phases."]}}